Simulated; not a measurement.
{"fragment": "RhCl(PF3)", "formula": "RhPClF3", "face": "Rh(100)", "about": "Part of a network of reactions for the thermal atomic layer deposition of Rh on itself. The slab was cut from the crystal at rev-vdW-DF2's lattice (a = 3.811 Å), and is 7.6 Å thick, with its lowest 60% of atoms held. In rev-vdW-DF2 its surface energy is 14% above that of the lowest face that was tried, (111). In rev-vdW-DF2's tests of this slab with Cl, CO and an adatom, a finer k-mesh than the energies' moved an energy of adsorption by up to 0.01 eV (0.6%), a wider cell (where the site was the same) by 0.007 eV (0.4%), and more held layers by 0.02 eV (1.1%), where the percentages are of those energies' mean size.", "method": "Plane-wave PAW DFT. rev-vdW-DF2 made the structures and vibrations, from starts that learned potentials proposed, and r²SCAN+rVV10, optB88-vdW and RPBE are single points on those structures. optB88-vdW is close kin to rev-vdW-DF2, so their agreement shows little, and RPBE has no dispersion, so it binds large fragments too weakly. A star marks what is adsorbed. Each fragment is alone in its cell on a clean face, where a film that grows is crowded and rough. Energies are electronic, with no zero-point energy unless they say so. The slab is Rh80, with its lowest 48 atoms held, in a cell of 1.16 nm² by 25 Å, with a dipole correction. Its k-mesh is 2×2 shifted for structures and 3×3 for energies, which are extrapolated from a Gaussian smearing of 0.2 eV. Each energy had a search for lower electronic states. rev-vdW-DF2's also tested for a magnet, and the other methods have spin only where it found one. Free molecules and solids were relaxed in rev-vdW-DF2 too, in cells and meshes of their own, and each method has one cutoff for them and the slab. Atoms count as bonded within 1.22 times the sum of their covalent radii plus 0.1 Å, and hollows of different stacking aren't told apart. Wavenumbers are with the slab held still, so by the reduced mass the stretch of a bond to one of its atoms is too low, by up to about half where that atom is much the lighter.", "search": "The learned potential PET-MAD relaxed 112 starts, which were made by docking it at random sites. It then tried 96 changes to the lowest. Another learned potential relaxed 144 more starts. DFT relaxed 5 of the proposed structures.", "known_errors": ["Against 9 binding energies of H, O and small molecules on Ru, Rh and Ir, derived from measurements, the mean absolute error was 0.33 eV (29% of the mean size) in rev-vdW-DF2, 0.49 (43%) in r²SCAN+rVV10, 0.33 (29%) in optB88-vdW and 0.29 (25%) in RPBE. In rev-vdW-DF2, all of them were too strong. RPBE's error is mostly that of NH₃ and two alkanes, which it binds too weakly or not at all. In rev-vdW-DF2, 7 differences between them of over 0.2 eV (0.61 on average) were 25% off, and 100% had the right sign. So rev-vdW-DF2 missed our pass mark (0.2 eV and 25%, with differences under 50% off and 85% right in sign). Trends between faces are barely tested. No measured case had a halogen, a precursor or a large ligand, or was on Mo or a compound.", "In all 26 whole reactions that were checked against tabulated enthalpies (of metal halides, carbonyls and RuO₄), all four methods put the way from the gaseous precursor to the film too far uphill, by a mean 1.6 to 1.9 eV a molecule (47% to 57% of the mean size). Their spread doesn't show this error, and how it's shared among the steps is unknown.", "A random 75 early fragments were searched again, about three times as hard and from another seed. In rev-vdW-DF2 that found a state over 0.1 eV lower (3% of a mean formation energy) in 6 of them, by at most 0.8 eV. The larger ones among them had had about 50 to 65 starts on PET-MAD, where later ones have 112."], "first_starts_that_became_something_else_on_PET-MAD": {"Rh(PF3)* + Cl*": 43, "Rh(PF2)Cl* + F*": 15, "Rh(PF2)* + Cl* + F*": 9, "Rh(PF2)ClF*": 7, "others": 1}, "formation_energy_eV": {"reaction": "Rh(solid) + HCl(g) + 3 HF(g) + PH3(g) → RhCl(PF3)* + 3.5 H2(g)", "rev-vdW-DF2": -3.63, "r²SCAN+rVV10": -4.19, "optB88-vdW": -3.87, "RPBE": -2.4, "range": "1.79 eV, 51% of their mean size (0.56 eV without RPBE)", "signs": "agree"}, "in_rev-vdW-DF2": {"bonded": "Rh to 4 Rh; Cl to 1 Rh", "bonds_to_the_slab_Å": {"Rh1–Rh(s)": [2.6, 2.61, 2.61, 2.64], "Cl2–Rh(s)": [2.36]}, "own_bonds_Å": {"Rh1–Cl2": 2.36, "Rh1–P4": 2.16, "F3–P4": 1.58, "P4–F5": 1.58, "P4–F6": 1.58}, "bader_charge_e": -0.31, "bader_charges_e": {"Rh1": 0.05, "Cl2": -0.39, "F3": -0.8, "P4": 2.42, "F5": -0.8, "F6": -0.79}, "work_function_eV": {"clean": 5.37, "with_it": 5.58}, "d_band_centre_of_the_bonded_atoms_when_clean_eV": -1.69, "largest_move_of_a_slab_atom_Å": 0.13, "wavenumbers_cm-1": "23 36 40 42 90 102 128 174 195 196 254 286 333 351 492 798 813 814", "poses_and_their_eV_above_it_on_the_structures_mesh": [["Rh to 4 Rh; Cl to 1 Rh", 0.0], ["Rh to 4 Rh; Cl to 1 Rh; P to 1 Rh", 0.04], ["Rh to 4 Rh; Cl to 2 Rh; P to 2 Rh", 0.14]], "structure_Å": "Rh1 0.00 0.00 1.79; Cl2 1.61 1.60 2.45; F3 -1.08 -2.77 3.15; P4 -1.20 -1.19 3.13; F5 -2.78 -1.08 3.14; F6 -0.99 -0.97 4.68; Rh(s) -1.35 -1.35 0.03; Rh(s) -1.36 1.38 0.04; Rh(s) 1.38 -1.36 0.04; Rh(s) 1.43 1.43 0.10"}, "run_times": ["a search for a fragment's poses with the learned potential PET-MAD (86 atoms): 580 s on 16 vCPUs (Intel Xeon).", "relaxations with a learned potential, and not DFT (86 atoms): 36 s on one shared H100.", "rev-vdW-DF2 relaxation of a slab, 6 runs (80 to 86 atoms): 67 to 515 s each on 16 vCPUs (AMD EPYC, Intel Xeon).", "rev-vdW-DF2 single point on a slab, with a search for lower electronic states, 4 runs (80 to 86 atoms): 36 to 857 s each on 16 vCPUs (AMD EPYC, Intel Xeon).", "r²SCAN+rVV10 single point on a slab, with a search for lower electronic states, 2 runs (80 to 86 atoms): 157 to 219 s each on 16 vCPUs (AMD EPYC).", "optB88-vdW single point on a slab, with a search for lower electronic states, 2 runs (80 to 86 atoms): 85 to 129 s each on 16 vCPUs (AMD EPYC, Intel Xeon).", "RPBE single point on a slab, with a search for lower electronic states, 2 runs (80 to 86 atoms): 57 to 153 s each on 16 vCPUs (AMD EPYC, Intel Xeon).", "rev-vdW-DF2 force constants of an adsorbate by finite differences in the DFT code (86 atoms): 854 s on 16 vCPUs (AMD EPYC)."]}